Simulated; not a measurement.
{"formula": "LiCd2GaSe4", "space_group": "I-4", "property": "relaxed structure and formation energy", "method": {"name": "r²SCAN+rVV10", "program": "dft"}, "notes": ["A learned potential took the relaxation's first steps, and DFT finished it. No distortion of lower symmetry was looked for, except any that an order of spins or orbitals brings, so the crystal may be unstable against one.", "The hull is built from a list of measured and predicted phases of these elements, in the same method. Most of those were relaxed by a learned potential and then loosely by DFT, which in a few left the potential's cell as it was.", "A label such as Cd1 counts that element's sites, in the structure's order.", "The formation energy is relative to bcc Li, hcp Cd, α-Ga and trigonal Se.", "Our list of phases has no other structure of this formula, so none was compared.", "The gap in r²SCAN+rVV10 is typically 20 to 30% too narrow, by our tests."], "structure": {"cell": {"a": 5.875, "c": 11.77}, "sites": [["Li", "2a", 0, 0, 0], ["Cd", "2b", 0, 0, 0.5], ["Cd", "2c", 0, 0.5, 0.25], ["Ga", "2d", 0, 0.5, 0.75], ["Se", "8g", 0.2214, 0.2573, 0.8728]], "relaxed_in": "r²SCAN+rVV10", "before_relaxation": {"source": "a calculated one from the Alexandria database", "space_group": "I-4", "cell": {"a": 5.965, "c": 11.97}, "sites": [["Li", "2a", 0, 0, 0], ["Cd", "2b", 0, 0, 0.5], ["Cd", "2c", 0, 0.5, 0.25], ["Ga", "2d", 0, 0.5, 0.75], ["Se", "8g", 0.222, 0.2575, 0.8727]]}}, "values": {"formation_energy_eV_per_atom": -0.882, "energy_above_hull_meV_per_atom": 2, "cohesive_energy_eV_per_atom": 3.15, "band_gap_eV": 1.78, "gap_is_direct": true, "least_direct_gap_eV": 1.78, "density_g_per_cm3": 5.05, "volume_Å3_per_atom": 25.39, "magnetic_order": "none", "dimensions_of_bonding": 3, "is_polar": false, "nearest_neighbours_Å": {"Ga–Se": 2.41, "Li–Se": 2.49, "Cd–Se": 2.64}, "neighbours": {"Li": "4 Se at 2.49 Å [LiSe₄ tetrahedron]", "Cd1": "4 Se at 2.64 Å [CdSe₄ tetrahedron]", "Cd2": "4 Se at 2.66 Å [CdSe₄ tetrahedron, angles 107 to 114°]", "Ga": "4 Se at 2.41 Å [GaSe₄ tetrahedron]", "Se": "1 Ga at 2.41 Å, 1 Li at 2.49 Å and 2 Cd at 2.64 and 2.66 Å"}, "lowest_mixture_of_other_formulas": [{"formula": "CdSe", "space_group": "P6_3mc", "share_of_atoms": 0.5, "formation_energy_eV_per_atom": -0.726, "structure_is_from": "the Materials Project"}, {"formula": "LiGaSe2", "space_group": "I-42d", "share_of_atoms": 0.5, "formation_energy_eV_per_atom": -1.042, "structure_is_by_analogy": true}], "energy_above_that_mixture_meV_per_atom": 2}, "notes_on_the_results": {"notes": ["Through its 4 Se, Li shares corners with 8 Cd and 4 Ga. Through its 4 Se, each Cd shares corners with 4 Li, 4 Cd (Cd–Se–Cd 104°) and 4 Ga. Through its 4 Se, Ga shares corners with 4 Li and 8 Cd.", "The LiGaSe₂ in the mixture lies 2 meV per atom below a measured form, which is in space group Pna2_1 (COD 1531591).", "The relaxed crystal is itself among the listed phases, one from Alexandria.", "No moments survive from a start with parallel spins.", "The band gap is direct, at Γ."], "on_the_method": {"known_error": "On compounds with a large volume per atom in our tests, it missed measured formation enthalpies by 0.06 eV per atom and volumes by 1.7% on average. Its competing phases and elements may have used any of our builds. Put on one zero, their energies agreed within 0.13 meV per atom in nine of ten, but about one magnetic run in fifty ended in another state."}}, "run_times": {"relaxation_and_ground_state": ["The learned potential PET-MAD, first guess at the structure, which DFT may not use (8 atoms): 10 s on 4 vCPUs (Intel Xeon).", "r²SCAN+rVV10 single point, 2 runs (8 atoms): 23 s (200 k-points) and 32 s (4×4×4 k-mesh, spin-polarised) on 4 vCPUs (Intel Xeon).", "r²SCAN+rVV10 relaxation (8 atoms, 4×4×4 k-mesh, 5 steps): 21 s on 4 vCPUs (Intel Xeon).", "r²SCAN+rVV10 single point with band energies, 2 runs (8 atoms, 4×4×4 k-mesh): 14 s (bands at 3 k-points) and 23 s (bands at 62 k-points) on 4 vCPUs (Intel Xeon).", "Together these used 8.2 vCPU-minutes."]}}